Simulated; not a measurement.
{"formula": "Cs2HfMo3O12", "space_group": "C2/c", "property": "effective masses", "method": {"name": "r²SCAN without spin–orbit coupling or phonons, as the bare bands' conductivity masses, averaged over each edge's carriers at 300 K", "program": "The DFT code and BoltzTraP2 26.3.1", "known_error": "We have no test on bands as narrow as its holes', whose masses depend strongly on the functional, and whose real carriers often hop as small polarons, while in our tests the electrons' masses of 12 semiconductors were 8% off HSE06's."}, "notes": ["A carrier's mass is the harmonic mean over directions.", "The distance to the next band is the least at one k-point, among the states within 0.1 eV of the edge.", "Values are capped at 50 mₑ. A heavier mass is only rough, and the interpolation's noise can make it far too light.", "Coordinates of k are in the reciprocal axes of the conventional cell.", "The remaining notes are on the crystal's structure and ground state.", "In a wide-gap oxide of Ti, V, Nb, Ta, Mo or W, the gap in r²SCAN is typically 0 to 15% below the measured edge of absorption, by our tests."], "structure": {"cell": {"a": 19.428, "b": 6.985, "c": 10.799, "beta": 105.45}, "sites": [["Cs", "8f", 0.1665, 0.4666, 0.0649], ["Hf", "4a", 0, 0, 0], ["Mo", "4e", 0, 0.6129, 0.25], ["Mo", "8f", 0.1305, 0.096, 0.32], ["O", "8f", 0.0105, 0.2407, 0.8928], ["O", "8f", 0.0741, 0.4688, 0.2691], ["O", "8f", 0.0764, 0.1395, 0.4316], ["O", "8f", 0.0807, 0.0983, 0.1514], ["O", "8f", 0.1657, 0.1305, 0.8534], ["O", "8f", 0.2032, 0.2476, 0.3469]], "relaxed_in": "r²SCAN", "starting_structure": "a measured one from the Crystallography Open Database"}, "values": {"electron_mass_mₑ": 2.3, "electron_masses_by_direction_mₑ": {"along c": 0.92, "along b": 5.4, "normal to the bc plane": "over 50"}, "electron_density_of_states_mass_mₑ": 4.4, "effective_density_of_conduction_states_at_300_K_per_cm3": 2.3e+20, "conduction_bottom_at": "zone-boundary point k = (1, 0, 0)", "distance_to_the_next_conduction_band_eV": 0.01, "hole_mass_mₑ": 11, "hole_masses_by_direction_mₑ": {"along b": 5.8, "along c": 12, "normal to the bc plane": "over 50"}, "hole_density_of_states_mass_mₑ": 13, "effective_density_of_valence_states_at_300_K_per_cm3": 1.2e+21, "valence_top_at": "zone-boundary point k = (0.5, 0.5, −0.5)", "distance_to_the_next_valence_band_eV": 0.0}, "ground_state": {"method": "r²SCAN", "program": "dft", "energy_above_hull_meV_per_atom": 0, "magnetic_order": "none"}, "notes_on_the_results": {"notes": ["Electrons, whose edge lies at the zone-boundary point k = (1, 0, 0): 0.92 mₑ along c, 5.43 along b and 100 normal to the bc plane, with a harmonic mean of 2.33. Their density-of-states mass, with all bands and valleys, is 4.37 mₑ. At the edge's own wavevector, the next band lies 0.04 eV higher. Among the states within 0.1 eV of the edge, that vertical distance falls to about 0.01 eV.", "Holes, whose edge lies at the zone-boundary point k = (0.5, 0.5, −0.5): 5.79 mₑ along b, 12.4 along c and 77 normal to the bc plane, with a harmonic mean of 11.3. Their density-of-states mass, with all bands and valleys, is 12.9 mₑ. At the edge's own wavevector, the next band lies 0.01 eV lower. Among the states within 0.1 eV of the edge, that vertical distance falls to zero.", "The remaining notes are on the crystal's structure and ground state.", "The crystal's relaxation began in space group Cc with 36 atoms in the primitive cell, and ended within 0.03 Å of the higher symmetry of space group C2/c."]}, "run_times": {"this_property": ["r²SCAN single point with band energies, 5 runs (36 atoms, 16 k-points): from 23 s (bands at 31 k-points) to 6.6 min (bands at 320 k-points) on 16 vCPUs, summing to 14 min.", "r²SCAN single point with band energies (36 atoms, 16 k-points, bands at 1 k-point): 47 s on 4 vCPUs (Intel Xeon).", "BoltzTraP2, band interpolation and Boltzmann transport (36 atoms, 20 bands, 307 irreducible k-points): 7 s on 4 vCPUs (Intel Xeon).", "Together these used 3.8 vCPU-hours."]}}